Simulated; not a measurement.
{"formula": "SrLaCuAlO5", "space_group": "Pbcm", "property": "Bader charges", "method": {"name": "r²SCAN+U (U = 3 eV on Cu), with Bader's analysis of the density", "program": "our DFT code", "known_error": "In our tests on over 100 crystals, our DFT code's and VASP's mean charges of an element differed by 0.01 e in the median, and by about 0.3 e at most, in perchlorates, where our DFT code's match a calculation with all the electrons."}, "notes": ["Sites are numbered by element in the order of the structure's list, and are given only where an element's atoms differ by 0.05 e or more.", "A Bader charge is not an oxidation state: in a salt it's usually smaller, and in an alloy it also counts how the atoms share the space.", "Our own script averages the atoms' charges, and gives any maximum of the density on a bond between two like atoms of a non-metal or metalloid to those atoms.", "The remaining notes are on the crystal's structure and ground state.", "In our tests on ten oxides and oxychlorides of divalent Cu, the gap in r²SCAN with a U missed measured ones by 0.4 eV on average, and was from 1.0 too narrow to 0.4 too wide.", "r²SCAN+U can choose the wrong magnetic order, or give one to a crystal that really has none."], "structure": {"cell": {"a": 7.928, "b": 11.064, "c": 5.446}, "sites": [["Sr", "4d", 0.2591, 0.0959, 0.25], ["La", "4d", 0.1912, 0.6342, 0.25], ["Cu", "4d", 0.0233, 0.3737, 0.25], ["Al", "4d", 0.4942, 0.3412, 0.25], ["O", "4a", 0, 0, 0], ["O", "4c", 0.0303, 0.25, 0], ["O", "4c", 0.4366, 0.25, 0], ["O", "4d", 0.285, 0.8558, 0.25], ["O", "4d", 0.3769, 0.4737, 0.25]], "relaxed_in": "r²SCAN+U (U = 3 eV on Cu)", "starting_structure": "a calculated one from the Materials Project"}, "values": {"mean_charges_e": {"Sr": 1.63, "La": 2.13, "Cu": 1.11, "Al": 2.55, "O": -1.48}, "charges_of_unlike_sites_e": {"O1": -1.3, "O2": -1.28, "O3": -1.69, "O4": -1.57, "O5": -1.57}, "mean_basin_volumes_Å3": {"Sr": 16.6, "La": 17.8, "Cu": 9.8, "Al": 3.5, "O": 14.4}}, "ground_state": {"method": "r²SCAN+U", "program": "our DFT code", "energy_above_hull_meV_per_atom": 32, "magnetic_order": "antiferromagnetic"}, "run_times": {"this_property": ["Our DFT code, r²SCAN+U single point with Bader charges (36 atoms, 90 k-points, spin-polarised): 90 s on 16 vCPUs (AMD EPYC)."]}}